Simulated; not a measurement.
{"formula": "WS2", "space_group": "P-6m2", "property": "point defect", "of": {"defect": "N on S's site", "site": ["S", "2h", "1/3", "2/3", 0.0809]}, "method": {"name": "HSE06 supercell at one k-point, with the atoms held where r²SCAN+rVV10 left them after a search in PBEsol, and corrected for its size", "program": "VASP 6.6.1, with our DFT code for the band gap and the permittivities, and pydefect 0.10.1 for the correction"}, "notes": ["Only the nearest neighbours are listed, so longer bonds may be left out.", "The remaining notes are on the crystal's structure and ground state.", "The gap in r²SCAN+rVV10 is typically 20 to 30% too narrow, by our tests."], "caution": "Some of these results are doubtful; see the notes after them.", "values": {"host_band_gap_eV": 1.68, "stable_charges": [0, -1], "transition_levels": [{"charges": "0/-1", "above_valence_band_eV": null, "below_conduction_band_eV": null}]}, "structure": {"cell": {"a": 3.169, "c": 19.319}, "sites": [["W", "1a", 0, 0, 0], ["W", "2h", "1/3", "2/3", 0.3233], ["S", "2g", 0, 0, 0.2424], ["S", "2g", 0, 0, 0.4042], ["S", "2h", "1/3", "2/3", 0.0809]], "relaxed_in": "r²SCAN+rVV10", "starting_structure": "a calculated one from the Alexandria database"}, "ground_state": {"method": "r²SCAN+rVV10", "program": "our DFT code", "energy_above_hull_meV_per_atom": 8, "magnetic_order": "none"}, "notes_on_the_results": {"notes": ["Charges from +1 to −1 were calculated, in a supercell of 81 atoms whose images lie 9.5 Å apart. There, at one mean-value k-point, away from Γ, VASP relaxed ten defect structures with PBEsol, and then, with r²SCAN+rVV10, the best at each charge that the defect held. A relaxation stops, often at its first step in the second functional, once it is predicted to gain under 4 meV more in the first or 8 meV in the second, and that gain is counted. One that runs out of steps may have up to 50 meV left. The size correction (after Kumagai and Oba) uses a static permittivity of 4.8 to 12.9 by axis. Of three sites it is on the one that is lowest at a charge of −1, by 0.07 and 0.09 eV in PBEsol. Its other charges were started only there, and on another site its levels may differ.", "VASP then ran HSE06 on two of the defect's structures and on the perfect cell, with the atoms held. Those are the states that were stable in r²SCAN or might become so, and the hybrid hasn't tested any other charge. The valence-band top is the perfect cell's highest level, moved by r²SCAN's step from its k-point to the true top, and the gap of 1.7 eV is HSE06's by our DFT code. These values leave out spin–orbit coupling, which narrows the ground state's gap by 0.07 eV.", "A carrier is widely spread in the hybrid. In so small a cell its exchange with itself and the size correction then make its level too deep, so that isn't settled. In our tests such acceptors came out 0.15 to 0.35 eV deeper than measured.", "As the Fermi level rises through the gap, the defect's charge goes from 0 to −1. (0/−1) isn't settled, and came out 0.57 eV above the valence-band top and 1.11 eV below the conduction-band bottom. No positive state was found to be stable in the gap.", "Counting from the valence-band top, the study from r²SCAN+rVV10's energies, in the same gap, has (0/−1) at 0.29 eV.", "At a charge of −1, it has 3 W at 2.03 Å, where S had 3 W at 2.41 Å, and lies 0.5 Å off the site. At a charge of 0, with one unpaired electron and 60% of the atoms' spin on one N and three W, it has 3 W at 2.02 Å, where S had 3 W at 2.41 Å, and lies 0.5 Å off the site.", "At a charge of 0 a carrier has a wide orbital, which in so small a cell gains up to 0.09 eV too much by exchange with itself, so it may be bound that much less.", "The remaining notes are on the crystal's structure and ground state.", "The crystal lies 8 meV per atom above another structure of this formula, a measured one (COD 9012191) in space group P6_3/mmc."], "on_the_method": {"known_error": "Only two deep acceptors' levels were checked, which were 0.06 and 0.13 eV deeper than measured."}}, "run_times": {"this_property": ["Our DFT code, r²SCAN single point, 2 runs (9 atoms): 6 s (98 k-points) and 12 s (288 k-points) on 4 vCPUs (AMD EPYC).", "Our DFT code, r²SCAN single point with band energies, 3 runs (9 atoms, 98 k-points): from 6 s (bands at 8 k-points) to 14 s (bands at 67 k-points) on 4 vCPUs (AMD EPYC), summing to 29 s.", "Our DFT code, HSE06 single point with band energies (9 atoms, 162 k-points, bands at 2 k-points): 59 s on 16 vCPUs (Intel Xeon).", "Our DFT code, r²SCAN single point with band energies (9 atoms, 162 k-points, bands at 4 k-points): 9 s on 4 vCPUs (Intel Xeon).", "Our DFT code, r²SCAN DFPT Γ-point phonons, permittivity and Born charges with their ground state (9 atoms, 162 k-points, further k-points of its own for the field's response): 32 s on 16 vCPUs (Intel Xeon).", "pydefect, finite-size charge corrections, 16 runs: 2 to 4 s each on 4 vCPUs, summing to 42 s.", "Its runs, timed or not, include those on the perfect crystal, and the semilocal search for the defect's structures."]}}